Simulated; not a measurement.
{"formula": "Ti6C4Sb", "space_group": "Cmcm", "property": "Bader charges", "method": {"name": "r²SCAN, with Bader's analysis of the density", "program": "our DFT code", "known_error": "In our tests on over 100 crystals, our DFT code's and VASP's mean charges of an element differed by 0.01 e in the median, and by about 0.3 e at most, in perchlorates, where our DFT code's match a calculation with all the electrons."}, "notes": ["Sites are numbered by element in the order of the structure's list, and are given only where an element's atoms differ by 0.05 e or more.", "A Bader charge is not an oxidation state: in a salt it's usually smaller, and in an alloy it also counts how the atoms share the space.", "Our own script averages the atoms' charges, and gives any maximum of the density on a bond between two like atoms of a non-metal or metalloid to those atoms.", "Electrons between the atoms, as in an electride, count as an atom's unless the density has a maximum there.", "The values leave out spin–orbit coupling."], "values": {"mean_charges_e": {"Ti": 1.53, "C": -1.96, "Sb": -1.38}, "charges_of_unlike_sites_e": {"Ti1": 1.73, "Ti2": 1.09, "Ti3": 1.72, "Ti4": 1.47}, "mean_basin_volumes_Å3": {"Ti": 9.4, "C": 13.6, "Sb": 26.9}}, "structure": {"cell": {"a": 3.181, "b": 10.448, "c": 16.55}, "sites": [["Ti", "4a", 0, 0, 0], ["Ti", "4c", 0, 0.1269, 0.25], ["Ti", "8f", 0, 0.275, 0.575], ["Ti", "8f", 0, 0.4676, 0.1431], ["C", "8f", 0, 0.0916, 0.1201], ["C", "8f", 0, 0.3607, 0.0393], ["Sb", "4c", 0, 0.8352, 0.25]], "relaxed_in": "r²SCAN", "starting_structure": "a calculated one from the Alexandria database"}, "ground_state": {"method": "r²SCAN", "program": "our DFT code", "energy_above_hull_meV_per_atom": 20, "magnetic_order": "none"}, "run_times": {"this_property": ["Our DFT code, r²SCAN single point with Bader charges (22 atoms, 441 k-points): 27 s on 16 vCPUs (AMD EPYC)."]}}